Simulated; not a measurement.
{"formula": "MgW4O12", "space_group": "P1", "property": "electronic permittivity and Born charges", "method": {"name": "HSE06 perturbation theory, with the ions held, on the structure from r²SCAN+U (U = 3 eV on W), in its magnetic order", "program": "dft", "known_error": "In our tests of HSE06 on 15 magnetic insulators, beside four in which it gave no value or didn't finish, the electronic permittivity was typically 6% from the measured one, and no crystal's mean error was much over 10%, except in two compounds of Eu, whose values were 20 and 51% too high, but no tested crystal had a moment on a 4d or 5d metal."}, "notes": ["The indices and the reflectance, at normal incidence, hold well below the gap and above the vibrations, and the polarisability is by Clausius and Mossotti's relation. A single permittivity is a mean over directions, and the single index and the reflectance follow from the mean electronic permittivity. The principal indices are listed lowest first, and the birefringence is their spread.", "Tensors have x along a and y in the plane of a and b, and a Born tensor is that of the atom at its site's listed position, with a row for each direction of the field. An element's sites are numbered in the structure's order.", "The structure's stability wasn't tested in HSE06.", "The values leave out spin–orbit coupling.", "The remaining notes are on the crystal's structure and ground state.", "The gap in r²SCAN+U may be too narrow, but a U on Mo or W can also open a gap in a crystal that is really a metal.", "The magnetic orders were compared without spin–orbit coupling, which is strong on W, and can change which is lowest.", "r²SCAN+U can choose the wrong magnetic order, or give one to a crystal that really has none.", "A U can give moments to a compound with one d electron that really has none, as it does the metal SrVO₃, and VO₂, whose ions really pair."], "caution": "Some of these results are doubtful; see the notes after them.", "structure": {"cell": {"a": 5.142, "b": 5.41, "c": 7.443, "alpha": 89.39, "beta": 89.9, "gamma": 90.19}, "sites": [["Mg", "1a", 0.004, -0.0034, 0.0026], ["W", "1a", 0.4913, 0.0405, 0.2688], ["W", "1a", 0.493, 0.0793, 0.757], ["W", "1a", 0.9778, 0.5308, 0.2635], ["W", "1a", 0.9873, 0.564, 0.7566], ["O", "1a", 0.0806, 0.5418, 0.5009], ["O", "1a", 0.1682, 0.2583, 0.1956], ["O", "1a", 0.1739, 0.2553, 0.8222], ["O", "1a", 0.2584, 0.7931, 0.2077], ["O", "1a", 0.2538, 0.7898, 0.8106], ["O", "1a", 0.3926, 0.0664, 0.5051], ["O", "1a", 0.6092, 0.0827, 0.0199], ["O", "1a", 0.6774, 0.3627, 0.3038], ["O", "1a", 0.6825, 0.3824, 0.7226], ["O", "1a", 0.7705, 0.8525, 0.3133], ["O", "1a", 0.7673, 0.8719, 0.7204], ["O", "1a", 0.8966, 0.6132, 0.0198]], "relaxed_in": "r²SCAN+U (U = 3 eV on W)", "starting_structure": "a calculated one from the Materials Project"}, "values": {"electronic_permittivity": 10.5, "refractive_index": 3.24, "principal_refractive_indices": [2.866, 3.382, 3.44], "birefringence": 0.574, "reflectance_below_the_gap": 0.279, "electronic_polarisability_Å3_per_formula_unit": 37.6, "electronic_permittivity_tensor": [[9.47, 1.63, -0.19], [1.63, 10.5, 0.4], [-0.19, 0.4, 11.6]], "born_charges_e": [{"site": "Mg", "mean": 2.6, "tensor": [[2.13, 0.25, 0.07], [-0.01, 2.32, 0.26], [-0.29, -0.12, 3.35]]}, {"site": "W1", "mean": 8.11, "tensor": [[8.32, 1.33, 1.82], [-0.13, 7.49, 0.52], [-1.85, 0.71, 8.52]]}, {"site": "W2", "mean": 6.79, "tensor": [[7.72, -0.59, -1.11], [-1.63, 6.68, 1.08], [0.18, -0.29, 5.97]]}, {"site": "W3", "mean": 8.04, "tensor": [[7.5, -0.52, -1.75], [0.83, 7.98, -0.08], [1.48, 0.15, 8.64]]}, {"site": "W4", "mean": 7.21, "tensor": [[7.35, 1.0, 1.53], [2.79, 7.85, 1.29], [0.54, -0.15, 6.43]]}, {"site": "O1", "mean": -1.26, "tensor": [[-0.88, 0.16, 0.83], [0.02, -0.73, -0.16], [-1.17, 0.02, -2.17]]}, {"site": "O2", "mean": -3.06, "tensor": [[-3.56, 2.45, 0.1], [2.18, -3.88, -0.38], [0.63, -1.22, -1.72]]}, {"site": "O3", "mean": -3.63, "tensor": [[-4.74, 2.94, 0.79], [3.0, -4.49, -0.18], [-0.01, 0.69, -1.67]]}, {"site": "O4", "mean": -3.49, "tensor": [[-4.52, -3.21, -0.56], [-2.89, -4.18, -0.32], [-1.11, -0.92, -1.77]]}, {"site": "O5", "mean": -4.08, "tensor": [[-5.07, -4.05, -0.9], [-3.9, -5.62, -1.17], [0.5, 0.13, -1.54]]}, {"site": "O6", "mean": -1.36, "tensor": [[-1.04, 0.03, -0.61], [0.19, -0.8, -0.63], [1.04, -0.01, -2.24]]}, {"site": "O7", "mean": -3.64, "tensor": [[-1.58, 0.13, 0.62], [0.14, -1.01, 0.23], [1.02, 0.81, -8.33]]}, {"site": "O8", "mean": -2.35, "tensor": [[-3.01, -1.64, 0.18], [-2.02, -2.93, 0.05], [0.03, -0.08, -1.1]]}, {"site": "O9", "mean": -1.66, "tensor": [[-2.06, -0.33, -0.47], [-1.43, -1.82, -0.57], [-0.34, -0.44, -1.1]]}, {"site": "O10", "mean": -2.42, "tensor": [[-3.15, 1.62, -0.09], [1.74, -2.93, 0.13], [0.17, -0.06, -1.18]]}, {"site": "O11", "mean": -1.99, "tensor": [[-2.27, 0.61, 0], [1.27, -2.45, -0.2], [-0.12, -0.34, -1.24]]}, {"site": "O12", "mean": -3.81, "tensor": [[-1.12, -0.18, -0.45], [-0.16, -1.48, 0.12], [-0.72, 1.13, -8.83]]}]}, "ground_state": {"method": "r²SCAN+U", "program": "dft", "energy_above_hull_meV_per_atom": 79, "magnetic_order": "antiferromagnetic"}, "notes_on_the_results": {"notes": ["Those differ slightly, which adds to the error of any difference between the runs, and can by itself fail a check.", "The field's k-mesh was a little too coarse. So HSE06's response is corrected by half of the change that PBEsol+U shows from that mesh to a converged one, since HSE06's electronic permittivity changed by about that share in our tests. Uncorrected, the mean electronic permittivity is 10.42.", "Where the gap without exact exchange is narrow or closed, as it is here, HSE06's electronic permittivity can be far off.", "The remaining notes are on the crystal's structure and ground state.", "In rougher runs, whose k-points may differ, another magnetic order lies only 0.6 meV per magnetic atom above the one that is given, and has a gap in r²SCAN+U that is about 0.3 eV narrower.", "The ground state's band edges weren't searched for again with spin–orbit coupling, so its gap with that may be too wide."]}, "run_times": {"this_property": ["HSE06 single point (34 atoms, 24 k-points, spin-polarised): 26 min on 16 vCPUs (AMD EPYC).", "HSE06 DFPT permittivity and Born charges with their ground state (34 atoms, 24 k-points, spin-polarised): 84 min on 32 vCPUs (AMD EPYC).", "PBEsol+U single point, 2 runs (34 atoms, 30 k-points, spin-polarised): 27 to 39 s each on 4 vCPUs (AMD EPYC 9R45).", "PBEsol+U search for the lowest filling of the orbitals (34 atoms, 8 k-points, spin-polarised, light settings): 97 s on 4 vCPUs (Intel Xeon 6975P-C).", "PBEsol+U single point (34 atoms, 96 k-points, spin-polarised): 59 s on 16 vCPUs (AMD EPYC).", "PBEsol+U single point with band energies, 4 runs (34 atoms, 96 k-points, spin-polarised): from 42 s (bands at 15 k-points) to 83 s (bands at 68 k-points) on 16 vCPUs (AMD EPYC), summing to 3.6 min.", "PBEsol+U DFPT permittivity and Born charges with their ground state (34 atoms, 24 k-points, spin-polarised): 7.5 min on 16 vCPUs (AMD EPYC).", "PBEsol+U DFPT permittivity and Born charges with their ground state (34 atoms, 54 k-points, further k-points of its own for the field's response, spin-polarised): 3.9 min on 16 vCPUs (AMD EPYC).", "Together these used 56 vCPU-hours."]}}